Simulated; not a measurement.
{"defect": "a vacancy of O", "place": "3.0 Å into the amorphous HfO₂ from interface 1, the Ga face, (0001), of GaN under HfO₂", "stack": "HfO₂ on GaN(0001)", "series": ["the O vacancy in a stack of HfO₂ on GaN(0001), by its depth at interface 1, the Ga face, (0001), of GaN under HfO₂"], "model": "The clean cell has 263 atoms and is 11.5 × 11.5 Å in the plane. It repeats 13 Å of GaN and 10 Å of amorphous HfO₂, with no vacuum. The cell is a periodic stack of 13 Å of GaN(0001), at its own r²SCAN lattice in the plane, and 10 Å of amorphous HfO₂, of about 9.7 g/cm³. The channel's two faces have 14 Ga–O, 12 N–Hf, 3 N–H and 1 Ga–H bonds. The film has just enough oxygen to close every shell. The learned potentials NEP89 and PET-MAD melted the film and cooled it over about 110 ps, with restraints that kept the faces' chosen bonds, the layers and a small dipole, and kept it from crystallising. It was chosen from several such quenches for a clean gap and a weak field in the channel, in r²SCAN. r²SCAN made and undid 12 defects in it, to let it settle, and relaxed its atoms and its period. A real interface has many local structures, and this is only one model.", "method": "Plane-wave PAW DFT in our DFT code, with waves that fade out about a cutoff of 510 eV and end at 561, the one k-point (¼, ¼, ¼) and 0.01 eV of Gaussian smearing. The meta-GGA r²SCAN and the screened hybrid HSE06 each relaxed all the atoms, at a fixed lattice. The learned potential PET-MAD, which knows no charge, relaxed 36 starts near this site and proposed 4 forms. Rough neutral single points, and then the relaxed states' orbitals, suggested which charges could be stable with the Fermi level between about -0.9 and 4.7 eV on HSE06's scale below. No charge past ±4 was tried, nor past ±2 in a cell that differs from the clean one only by an O atom or an added H. r²SCAN relaxed the likeliest forms, and some that were built by rule, with the charge +2, +1, 0 or −1. In each charge that it held, it also relaxed any new form among the lowest two that another learned potential found from those forms and 32 or more distortions. That search had two rounds, whose starts and forms are counted together, repeats included. The second had more and other distortions, and handed up to twice as many forms to r²SCAN. HSE06 relaxed the lowest of them and further starts, with the charge +2, +1, 0 or −1. Each charge's lowest state was then solved again, in every functional, with a free spin and a search for lower electronic states. A charge counts only if it stays at the defect. Its periodic images are removed by this study's own solution of Komsa and Pasquarello's model, with a Gaussian charge and a fitted dipole between layers of calculated permittivity, lined up at the far atoms. As a check, HSE06 relaxed each state again in a cell of twice the area, without that search. A layer's band edges are calculated apart, in the same functional on a k-mesh, and lined up by the potential at its inner atoms. They are the bulk material's, and lack a thin layer's confinement, though a monolayer's are those of the lone sheet. A crystal's have r²SCAN's shift from spin–orbit coupling, which nothing else has, and a glass's lie in the tails of its bands. No energy has vibrations or temperature.", "known_errors": "Against 10 measured levels of dangling bonds at Si and SiC under SiO₂, HSE06 was 0.58 eV off on average (28% of the gap). That failed our check, as it did no better between like cases than predicting no change. On Si its +1/0 levels were on average 0.31 eV too low (28%), and its 0/−1 levels 0.13 eV too high (12%). On SiC those of a C adatom over a second-layer C, which may not be the measured centre, were 2.01 eV too high (62%). On the hollow site, which was tried afterwards, its +1/0 level was 0.43 eV too low (13%), and its 0/−1 level 0.92 eV too high (28%). Against 46 measured levels of main-group defects in bulk crystals, placed in the middle of such stacks' channels, HSE06 gave a value for 43, and was 0.13 eV off on average (7% of the gap). That missed our marks, but beat predicting no change between like cases. Against 24 measured levels of transition metals placed likewise, HSE06 was 0.18 eV off on average (13% of the gap). That passed our check. Against 9 measured levels in insulators, which are less surely assigned, HSE06 gave a value for 7, and was 0.54 eV off on average (8% of the insulator's calculated gap), mostly too low. That missed our marks, but beat predicting no change between like cases. Against 36 measured valence offsets at insulators, HSE06 was 0.73 eV off on average (36% of their size), mostly too low. That missed our marks, but beat predicting no change between like cases. HSE06's isotropic hyperfine couplings were a median of 22% from 9 measured ones. That missed our marks, but beat predicting no change between like cases. This stack's HSE06 barrier for holes from GaN into amorphous HfO₂, at its (0001) face, is 0.45 eV (75%) over the median of 5 laboratories' measurements, which span 1.1 eV. This stack's HSE06 barrier for holes from GaN into amorphous HfO₂, at its (000-1) face, is 0.71 eV (51%) under one laboratory's measurement. A 4×4 k-mesh moved r²SCAN's formation energies of seven defects by up to 0.03 eV (about 1%) in a stack on Si that is 12 Å wide, and a Si vacancy's by 0.18 eV (about 5%) in one of 11 Å. The search for forms had one round unless the method says two, and it can miss a lower one, above all in a glass. After one round, a harder search put some charge over 0.1 eV lower in r²SCAN in 18 of 70 random defects, by 0.55 eV on average (19% of those formation energies) and up to 1.3. After two, a third round did so in 8 of 50 others, by 0.47 eV on average (23% of those formation energies) and up to 1.0. A state with fewer than two unpaired electrons had our DFT code's light search for lower electronic states, and its standard one lowered none of 180 such states. In 139 defects, VASP's r²SCAN levels on the same structures differed by 0.02 eV on average (0.8% of the first layer's HSE06 gap).", "notes": ["In HSE06's charge +2 and +1 every held start rebonded, so that the defect left the site at which it was made, or spread into the glass. A level to a charge that stayed includes that rearrangement, which needn't be undone when the carrier returns.", "No vacancy was annealed. An ionic glass can close up around an ionised one, so charge +2 may reach lower forms, which would raise its levels. In two bulk cells of amorphous IGZO, anneals gained 0.5 to 0.9 eV, though much of that may have been the glass's own ageing.", "The defect may have further levels in its own layer's wider gap, since a charge whose orbital lies in the bands of GaN can't be kept on it here.", "A level within about 1 eV of an edge of amorphous HfO₂ may be that of a carrier which the glass traps by itself, beside the defect.", "At a level outside the gap of GaN, one of the two charges would in time give its carrier to those bands. It stays at the defect here, since this thin cell's gap is wider or its own atoms hold it.", "In the cell of twice the area, the stack rearranged far from the defect in charge +1, so that gives no check."], "conventions": "Edges, levels and orbitals count from each functional's own valence edge of GaN, where that layer comes nearest to the defect. A formation energy has the Fermi level there, and exchanges atoms with O₂ molecules. Atoms keep their numbers in the clean stack. The near atoms' places count from the defect's centre, with z across the layers. Each is at its periodic image nearest that, so a bond may cross the cell's edge. An IAO charge is an atom's charge in our DFT code's intrinsic atomic orbitals. A distortion includes any shift of whole layers against each other, which so small a cell can exaggerate.", "the_site_in_the_clean_stack_in_HSE06": {"atoms": [{"atom": "O247", "bonds_angstrom": ["Hf 2.001", "Hf 2.113", "Hf 2.140"], "bond_angles_degrees": [98.8, 114.8, 143.4], "iao_charge": -0.76}], "distances_between_its_neighbours_angstrom": [3.13, 3.58, 3.93]}, "band_edges_eV": {"HSE06": {"GaN": {"valence": 0.0, "conduction": 3.21}, "amorphous HfO₂": {"valence": -0.9, "conduction": 4.65}}, "HISS": {"GaN": {"valence": 0.0, "conduction": 4.06}, "amorphous HfO₂": {"valence": -1.07, "conduction": 5.28}}, "TASK": {"GaN": {"valence": 0.0, "conduction": 3.11}, "amorphous HfO₂": {"valence": -0.78, "conduction": 4.54}}, "r²SCAN": {"GaN": {"valence": 0.0, "conduction": 2.36}, "amorphous HfO₂": {"valence": -0.69, "conduction": 3.75}}, "G₀W₀ from HSE06, in the bulk crystal, on HSE06's scale, with no like correction to the defect's levels": {"known_error": "G₀W₀'s edges aren't shown to be better than the hybrids'. It has no vertex terms or vibrations, its gap of Si is 1.41 eV, or 26% over the 1.12 measured at room temperature, and a start from r²SCAN made seven crystals' gaps 6 to 15% narrower.", "GaN": {"valence": -0.8, "conduction": 3.11}}}, "lowest held charges as the Fermi level rises through the gap of GaN": {"HSE06": ["+2"], "HISS": ["+2"], "TASK": ["+2"], "r²SCAN": ["+2"]}, "charge_transition_levels": [{"charges": "+2/+1", "eV": {"HSE06": 3.93, "HISS": 4.33, "TASK": 3.71, "r²SCAN": 3.33}, "against GaN": {"over the conduction edge": ["HSE06", "HISS", "TASK", "r²SCAN"]}, "in_HSE06": {"both_charges_can_be_the_lowest": false, "note": "The two charges differ in their bonds, so the distortion and any relaxation energy include that rebonding, which may have a barrier.", "from the edges of GaN, eV": {"over_valence": 3.93, "under_conduction": -0.72}, "from the edges of amorphous HfO₂, eV": {"over_valence": 4.83, "under_conduction": 0.72}, "at the fixed atoms of charge +1": {"vertical_level_eV": 2.42, "relaxation_energy_eV": 1.51}}}, {"charges": "+2/0", "eV": {"HSE06": 3.89, "HISS": 4.35, "TASK": 3.71, "r²SCAN": 3.32}, "against GaN": {"over the conduction edge": ["HSE06", "HISS", "TASK", "r²SCAN"]}, "in_HSE06": {"both_charges_can_be_the_lowest": true, "mass_weighted_distortion_angstrom_root_u": 15.5, "note": "The two charges differ in their bonds, so the distortion and any relaxation energy include that rebonding, which may have a barrier.", "from the edges of GaN, eV": {"over_valence": 3.89, "under_conduction": -0.67}, "from the edges of amorphous HfO₂, eV": {"over_valence": 4.79, "under_conduction": 0.77}, "eV in a cell of twice the area": 3.89}}, {"charges": "+1/0", "eV": {"HSE06": 3.84, "HISS": 4.37, "TASK": 3.7, "r²SCAN": 3.31}, "against GaN": {"over the conduction edge": ["HSE06", "HISS", "TASK", "r²SCAN"]}, "in_HSE06": {"both_charges_can_be_the_lowest": false, "note": "The two charges differ in their bonds, so the distortion and any relaxation energy include that rebonding, which may have a barrier.", "from the edges of GaN, eV": {"over_valence": 3.84, "under_conduction": -0.63}, "from the edges of amorphous HfO₂, eV": {"over_valence": 4.74, "under_conduction": 0.81}, "at the fixed atoms of charge 0": {"vertical_level_eV": 1.91}}}], "charge_states": [{"charge": "+2", "formation_energy_eV": {"HSE06": -2.0, "HISS": -2.49}, "in_HSE06": {"net_spin_moment_mu_B": 0, "atoms": [{"atom": "Hf224", "bonds_angstrom": {"O229": 2.041, "O163": 2.071, "O160": 2.075, "O159": 2.121, "O219": 2.131, "O199": 2.178}, "iao_charge": 1.6, "iao_charge_in_the_clean_stack": 1.56}, {"atom": "Hf181", "bonds_angstrom": {"O209": 1.98, "O257": 2.062, "O248": 2.166, "O199": 2.175, "O186": 2.189, "O229": 2.192, "O205": 2.535}, "iao_charge": 1.54, "iao_charge_in_the_clean_stack": 1.54}, {"atom": "Hf172", "bonds_angstrom": {"O164": 1.889, "O241": 2.037, "O232": 2.051, "O180": 2.101, "O199": 2.112}, "iao_charge": 1.54, "iao_charge_in_the_clean_stack": 1.53}, {"atom": "O171", "bonds_angstrom": {"Hf185": 2.082, "Hf178": 2.148, "Hf174": 2.192}, "bond_angles_degrees": [100.5, 118.6, 131.0], "iao_charge": -0.81, "iao_charge_in_the_clean_stack": -0.79}, {"atom": "Hf192", "bonds_angstrom": {"O246": 1.959, "O179": 2.069, "O239": 2.084, "O216": 2.109, "O207": 2.197, "O200": 2.398}, "iao_charge": 1.56, "iao_charge_in_the_clean_stack": 1.55}, {"atom": "Hf174", "bonds_angstrom": {"O198": 2.065, "O203": 2.072, "O207": 2.094, "O180": 2.12, "O171": 2.192, "O200": 2.238}, "iao_charge": 1.63, "iao_charge_in_the_clean_stack": 1.62}, {"atom": "O240", "bonds_angstrom": {"Hf178": 2.051, "Hf263": 2.192, "Hf227": 2.22}, "bond_angles_degrees": [93.7, 101.2, 111.4], "iao_charge": -0.8, "iao_charge_in_the_clean_stack": -0.82}, {"atom": "Hf177", "bonds_angstrom": {"O173": 2.03, "O210": 2.035, "O262": 2.072, "O197": 2.099, "O246": 2.21, "O195": 2.23, "O182": 2.471}, "iao_charge": 1.53, "iao_charge_in_the_clean_stack": 1.54}], "distances_across_the_defect_angstrom": {"Hf224–Hf181": 3.24, "Hf224–Hf172": 3.78, "Hf181–Hf172": 3.89}, "new_bonds_angstrom": {"Hf177–O182": 2.47, "Hf178–O237": 2.8, "Hf181–O205": 2.54, "Hf181–O248": 2.17, "O199–Hf224": 2.18}, "broken_bonds_angstrom": {"O171–Hf192": 2.92, "Hf174–O240": 2.85, "Hf177–O207": 3.13, "Hf178–O199": 3.88, "Hf181–O219": 3.07, "Hf201–O229": 2.96, "O248–Hf263": 3.21}, "largest_move_of_a_host_atom_angstrom": {"within 5 Å": 1.78, "beyond": 0.48}, "included_correction_for_periodic_images_eV": 0.15, "near_atoms_angstrom": {"O199": [0.63, 0.13, 0.41], "Hf224": [0.07, -1.51, -0.91], "Hf172": [0.49, 2.16, -0.13], "O160": [-1.24, -0.29, -1.97], "O229": [-0.96, -2.04, 0.77], "Hf181": [0.14, -0.88, 2.27], "O232": [-1.49, 2.1, 0.44], "O193": [-2.86, -0.01, 0.7], "Hf228": [-2.57, 1.03, -1.02], "O163": [1.73, -1.18, -2.09], "O219": [1.66, -2.47, 0.13], "O164": [0.38, 2.25, -2.01], "O248": [-0.09, 1.18, 2.88], "O241": [2.51, 2.0, -0.31], "O209": [-1.76, -0.73, 2.82], "O186": [2.2, -0.22, 2.62], "Hf261": [-2.3, 1.29, 2.32], "Hf185": [3.22, 0.78, 1.2], "O159": [-0.55, -3.3, -1.87], "O180": [0.72, 3.85, 1.1], "O257": [0.86, -2.67, 3.02], "O171": [2.83, 2.4, 2.45], "Hf178": [1.59, 1.46, 3.93], "O205": [1.01, -0.51, 4.62], "O195": [-3.16, -3.69, 0.41], "O239": [-4.33, 1.73, 2.2], "O179": [4.92, 1.8, 0.41], "O240": [1.05, 3.42, 4.2], "O182": [-3.05, -3.34, 3.17], "Hf174": [2.51, 4.52, 2.01], "O200": [4.06, 4.22, 0.42], "Hf263": [-1.06, 3.6, 4.75], "O198": [2.86, -5.36, 0.7], "O210": [-2.25, -5.51, 2.18], "O246": [-4.59, 4.34, 1.06], "O203": [2.07, -5.42, 3.09], "Hf192": [5.61, 3.09, 1.87], "Hf177": [-4.21, -5.06, 1.83], "O207": [4.43, 4.68, 2.84], "O197": [-5.49, -3.6, 2.63], "O216": [5.56, 2.62, 3.93], "O173": [-5.28, -5.06, 0.1], "Hf227": [1.77, 3.78, 6.27], "O262": [-4.6, 5.66, 3.75]}}, "change of HSE06's formation energy in a cell of twice the area, eV": -0.01, "higher_forms_without_the_electronic_search": {"r²SCAN": [{"eV_higher": 0.21, "net_spin_moment_mu_B": 0, "new_bonds_angstrom": {"Hf177–O182": 2.44, "Hf192–O211": 2.2, "O199–Hf224": 2.11, "Hf214–O237": 2.63}, "broken_bonds_angstrom": {"O171–Hf192": 3.39, "Hf174–O200": 2.85, "Hf177–O207": 3.24, "Hf178–O199": 4.02, "Hf185–O199": 3.13, "O211–Hf222": 3.17, "O216–Hf255": 2.94}}, {"eV_higher": 0.39, "net_spin_moment_mu_B": 0, "new_bonds_angstrom": {"O176–Hf221": 2.32, "Hf177–O182": 2.47, "O199–Hf224": 2.14}, "broken_bonds_angstrom": {"O171–Hf192": 3.08, "O176–Hf238": 2.9, "Hf177–O207": 3.17, "Hf178–O199": 4.06, "Hf185–O199": 3.1}}]}}, {"charge": "+1", "formation_energy_eV": {"HSE06": 1.93, "HISS": 1.83, "r²SCAN": 2.72}, "in_HSE06": {"net_spin_moment_mu_B": 1, "atoms": [{"atom": "Hf224", "bonds_angstrom": {"O160": 2.062, "O163": 2.066, "O159": 2.144, "O229": 2.165, "O199": 2.26, "O219": 2.284}, "iao_charge": 1.42, "iao_charge_in_the_clean_stack": 1.56}, {"atom": "Hf181", "bonds_angstrom": {"O209": 1.991, "O257": 2.065, "O186": 2.149, "O199": 2.182, "O229": 2.222, "O219": 2.274}, "iao_charge": 1.39, "iao_charge_in_the_clean_stack": 1.54}, {"atom": "Hf172", "bonds_angstrom": {"O164": 1.888, "O241": 2.025, "O232": 2.056, "O199": 2.06, "O180": 2.104}, "iao_charge": 1.53, "iao_charge_in_the_clean_stack": 1.53}, {"atom": "O171", "bonds_angstrom": {"Hf185": 2.023, "Hf178": 2.11, "Hf174": 2.113}, "bond_angles_degrees": [105.2, 111.5, 135.2], "iao_charge": -0.77, "iao_charge_in_the_clean_stack": -0.79}, {"atom": "Hf192", "bonds_angstrom": {"O246": 1.957, "O239": 2.042, "O216": 2.128, "O179": 2.139, "O211": 2.188, "O200": 2.228, "O207": 2.759}, "iao_charge": 1.56, "iao_charge_in_the_clean_stack": 1.55}, {"atom": "Hf174", "bonds_angstrom": {"O207": 1.993, "O203": 2.06, "O171": 2.113, "O198": 2.13, "O180": 2.158, "O240": 2.247}, "iao_charge": 1.6, "iao_charge_in_the_clean_stack": 1.62}, {"atom": "O200", "bonds_angstrom": {"Hf204": 1.963, "Hf194": 2.209, "Hf192": 2.228}, "bond_angles_degrees": [97.9, 104.1, 148.4], "iao_charge": -0.75, "iao_charge_in_the_clean_stack": -0.77}, {"atom": "Hf177", "bonds_angstrom": {"O262": 2.057, "O173": 2.058, "O210": 2.072, "O246": 2.085, "O197": 2.095, "O195": 2.16, "O182": 2.467}, "iao_charge": 1.49, "iao_charge_in_the_clean_stack": 1.54}], "distances_across_the_defect_angstrom": {"Hf224–Hf181": 2.85, "Hf224–Hf172": 3.75, "Hf181–Hf172": 4.07}, "new_bonds_angstrom": {"Hf177–O182": 2.47, "Hf192–O211": 2.19, "O199–Hf224": 2.26}, "broken_bonds_angstrom": {"O171–Hf192": 3.46, "Hf174–O200": 2.94, "Hf177–O207": 3.26, "Hf178–O199": 3.87, "O211–Hf222": 3.18, "O216–Hf255": 2.96}, "largest_move_of_a_host_atom_angstrom": {"within 5 Å": 1.74, "beyond": 0.65}, "hirshfeld_spins": {"Hf224": 0.36, "Hf181": 0.31}, "hyperfine_couplings_MHz": [{"atom": "Hf224", "isotope": "Hf-177", "isotropic": 17.1, "principal_values": [4.8, 16.2, 30.3]}, {"atom": "Hf201", "isotope": "Hf-177", "isotropic": 23.1, "principal_values": [22.4, 23.0, 24.0]}, {"atom": "O199", "isotope": "O-17", "isotropic": -14.7, "principal_values": [-21.9, -11.6, -10.7]}, {"atom": "Hf181", "isotope": "Hf-177", "isotropic": -5.4, "principal_values": [-18.8, -4.2, 6.8]}], "localised_orbitals": [{"eV": 2.78, "spin": "up", "filling": 1.0, "share_on_the_near_atoms": 0.83, "largest_shares": {"Hf224": 0.3, "Hf181": 0.25, "O229": 0.08, "O199": 0.07}}, {"eV": 4.39, "spin": "down", "filling": 0.0, "share_on_the_near_atoms": 0.57, "largest_shares": {"Hf181": 0.19, "Hf224": 0.17, "Hf221": 0.08, "Hf223": 0.05}}], "included_correction_for_periodic_images_eV": 0.03, "near_atoms_angstrom": {"O199": [0.73, 0.23, 0.37], "Hf224": [-0.07, -1.4, -0.98], "Hf172": [0.55, 2.21, -0.18], "Hf181": [0.3, -1.32, 1.84], "O160": [-1.36, -0.12, -1.95], "O232": [-1.4, 2.07, 0.48], "O229": [-1.15, -2.44, 0.58], "O219": [1.5, -2.47, 0.29], "O193": [-2.87, -0.06, 0.63], "O163": [1.67, -1.26, -2.1], "O209": [-1.47, -0.75, 2.55], "O164": [0.47, 2.28, -2.07], "Hf228": [-2.73, 1.22, -0.92], "O186": [2.02, -0.28, 2.59], "O241": [2.57, 2.11, -0.2], "Hf261": [-2.18, 1.25, 2.34], "Hf185": [3.18, 0.75, 1.22], "O159": [-0.6, -3.26, -1.91], "O180": [0.67, 3.79, 1.2], "O257": [0.9, -2.88, 3.05], "O171": [2.76, 2.24, 2.51], "Hf178": [1.51, 1.37, 3.98], "O211": [-4.15, 2.42, -0.13], "O195": [-3.32, -3.63, 0.42], "O239": [-4.2, 1.49, 2.16], "Hf204": [4.18, 2.89, -1.25], "O179": [5.0, 1.52, 0.27], "Hf174": [2.42, 4.32, 2.34], "O182": [-3.02, -3.31, 3.19], "O240": [1.37, 3.51, 4.15], "O200": [4.51, 4.06, 0.29], "O210": [-2.14, -5.31, 2.09], "O246": [-4.38, 4.5, 1.13], "Hf192": [-5.49, 2.94, 1.52], "O198": [2.95, -5.66, 0.82], "O203": [2.13, -5.43, 3.2], "Hf177": [-4.17, -5.02, 1.83], "O207": [4.32, 4.69, 2.84], "Hf194": [4.34, -5.51, -0.65], "O197": [-5.5, -3.62, 2.66], "O216": [-5.78, 2.66, 3.61], "O173": [-5.24, -5.15, 0.08], "O262": [-4.53, 5.65, 3.73]}}}, {"charge": "0", "formation_energy_eV": {"HSE06": 5.77, "HISS": 6.2, "r²SCAN": 6.03}, "in_HSE06": {"net_spin_moment_mu_B": 0, "atoms": [{"atom": "Hf224", "bonds_angstrom": {"O160": 2.0, "O163": 2.037, "O229": 2.115, "O159": 2.118, "O219": 2.272}, "iao_charge": 1.29, "iao_charge_in_the_clean_stack": 1.56}, {"atom": "Hf181", "bonds_angstrom": {"O209": 1.98, "O257": 2.112, "O199": 2.143, "O186": 2.238, "O219": 2.317, "O229": 2.401}, "iao_charge": 1.27, "iao_charge_in_the_clean_stack": 1.54}, {"atom": "Hf172", "bonds_angstrom": {"O164": 1.937, "O241": 2.038, "O232": 2.063, "O199": 2.09, "O180": 2.121}, "iao_charge": 1.38, "iao_charge_in_the_clean_stack": 1.53}], "distances_across_the_defect_angstrom": {"Hf224–Hf181": 2.99, "Hf181–Hf172": 3.66, "Hf224–Hf172": 3.88}, "largest_move_of_a_host_atom_angstrom": {"within 5 Å": 0.24, "beyond": 0.1}, "localised_orbitals": [{"eV": 2.19, "spin": "both", "filling": 1.0, "share_on_the_near_atoms": 0.87, "largest_shares": {"Hf224": 0.25, "Hf181": 0.21, "Hf172": 0.11, "O199": 0.07}}, {"eV": 4.6, "spin": "both", "filling": 0.0, "share_on_the_near_atoms": 0.44, "largest_shares": {"Hf224": 0.09, "Hf181": 0.07, "Hf172": 0.07, "Hf228": 0.04}}], "included_correction_for_periodic_images_eV": 0.0, "near_atoms_angstrom": {"Hf224": [-0.09, -1.57, -1.14], "Hf181": [0.34, -1.03, 1.77], "O199": [0.87, 1.04, 1.66], "Hf172": [0.47, 2.12, -0.09], "O160": [-1.37, -0.35, -2.08], "O232": [-1.51, 2.14, 0.47], "O229": [-1.17, -2.38, 0.48], "O219": [1.53, -2.32, 0.26], "Hf228": [-2.56, 1.02, -0.98], "O164": [0.32, 2.14, -2.02], "O209": [-1.47, -0.65, 2.48], "O163": [1.67, -1.24, -2.12], "O193": [-2.99, -0.02, 0.68], "O241": [2.47, 1.89, -0.39], "Hf185": [3.18, 0.8, 1.23], "O186": [2.35, -0.45, 2.57], "Hf261": [-2.29, 1.35, 2.34], "O159": [-0.62, -3.46, -1.93], "O180": [0.72, 3.82, 1.15], "O257": [0.85, -2.69, 2.97]}}, "change of HSE06's formation energy in a cell of twice the area, eV": 0.0}], "to_add_to_HSE06's_formation_energies_eV": {"with O from amorphous HfO₂ that is in equilibrium with the element Hf": -5.2}, "charges_tried_and_not_held": {"HSE06": {"−1": "an electron lay in the stack's own empty states, wholly or in part"}, "r²SCAN": {"−1": "an electron lay in the stack's own empty states, wholly or in part"}}, "agreement_of_the_functionals": {"formation_energies_of_one_sign": "3 of 3"}, "run_times": ["r²SCAN relaxation in our DFT code, 11 runs (262 to 263 atoms): 176 to 1,181 s each on 16 vCPUs (AMD EPYC, AMD EPYC 9755, Intel Xeon, Intel Xeon Platinum 8375C).", "search of the defect's forms with the learned potential PET-MAD, 2 runs (262 atoms): 297 to 420 s each on 16 vCPUs (AMD EPYC).", "r²SCAN single point with a search for lower states in our DFT code, 4 runs (262 to 263 atoms): 182 to 417 s each on 32 vCPUs (AMD EPYC, Intel Xeon).", "r²SCAN rough single points on the proposed forms in our DFT code (262 atoms): 132 s on 16 vCPUs (AMD EPYC).", "relaxations with a learned potential, and not DFT, 6 runs (262 atoms): 9 to 17 s each on one shared H100.", "HSE06 relaxation in our DFT code, 2 runs (263 to 526 atoms): 33 to 49 s each on one H200.", "HSE06 single point with a search for lower states in our DFT code, 6 runs (262 to 263 atoms): 1,140 to 3,585 s each on 32 vCPUs (AMD EPYC, Intel Xeon).", "HSE06 relaxation in our DFT code, 4 runs (262 atoms): 695 to 1,984 s each on 32 vCPUs (AMD EPYC, AMD EPYC 9755, Intel Xeon).", "HISS single point with a search for lower states in our DFT code, 4 runs (262 to 263 atoms): 1,463 to 2,299 s each on 32 vCPUs (AMD EPYC).", "TASK single point with a search for lower states in our DFT code, 4 runs (262 to 263 atoms): 170 to 617 s each on 32 vCPUs (AMD EPYC, Intel Xeon).", "HSE06 relaxation in our DFT code, 3 runs (525 atoms): 65 to 204 s each on one H100."]}